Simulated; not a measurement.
{"formula": "Tm2Pt", "space_group": "Pnma", "property": "optical response and colour of a metal", "method": {"name": "r²SCAN", "program": "our DFT code", "known_error": "In our tests on 21 metals, its reflectance near 633 nm missed the measured one by 4 percentage points in the median, but by 19 to 28 in copper, TiN and AuAl₂, and in an earlier test by 38 in VN."}, "notes": ["The spectrum is that of independent particles, without local fields or spin–orbit coupling. The free electrons' damping isn't calculated, but taken as 0.1 eV. The transitions between bands are smeared by 0.1 eV, and their lifetimes, which would smooth peaks and dips, are left out.", "A reflectance is a flat surface's at normal incidence, and the colour is that of its mirror reflection in daylight. They and ε are means over polarisations. The film is free-standing and has that mean ε, and the sunlight is AM1.5G. The sphere is far smaller than the wavelength, and a value for a range is a mean over photon energy.", "The 4f electrons of Tm are held in the core, so every transition from or to them is missing.", "The lowest plasmon is taken as the first energy at which ε₁ rises through zero with an ε₂ under 2, or under 5 if that zero is sharp. The strongest peak of energy loss can lie far higher. Over 8 eV ε₁ often grazes zero, so the plasmon can be many eV wide, and another zero could have counted. Its energy hasn't been tested against measurement.", "The remaining notes are on the crystal's structure and ground state.", "Tm is calculated as trivalent, with its 4f electrons held in the core, so their moment and levels are left out. Its PAW file is pslibrary's, regenerated with an added f projector that was set by agreement with VASP.", "The ground state's values with spin–orbit coupling are our DFT code's without it, plus the changes that VASP finds in r²SCAN, since our DFT code can't add it with our PAW files that hold 4f electrons in the core."], "structure": {"cell": {"a": 6.999, "b": 4.696, "c": 8.61}, "sites": [["Tm", "4c", 0.0095, 0.25, 0.1671], ["Tm", "4c", 0.1437, 0.25, 0.5804], ["Pt", "4c", 0.2411, 0.25, 0.9067]], "relaxed_in": "r²SCAN", "starting_structure": "a calculated one from the Materials Project"}, "values": {"unscreened_plasma_energy_of_free_electrons_eV": 2.59, "least_unscreened_plasma_energy_over_polarisations_eV": 1.8, "polarisation_of_plasmon_and_onset": "along b", "lowest_plasmon_eV": 13.74, "interband_onset_eV": null, "reflectance_percent": {"450 nm": 46, "550 nm": 51, "633 nm": 50, "650 nm": 49}, "permittivity_at_633_nm": {"ε1": 3.0, "ε2": 18}, "interband_ε2": {"0.5 eV": 74, "0.75 eV": 39, "1 eV": 22, "1.25 eV": 15, "1.5 eV": 13, "2 eV": 18, "3 eV": 8.2, "5 eV": 8.2}, "colour_CIELAB": {"L*": 77, "a*": -3, "b*": 5, "C*": 6}, "sunlight_absorbed_by_an_opaque_piece_percent": 48, "daylight_through_a_10_nm_film_percent": 27, "width_of_hyperbolic_range_eV": 0.0, "absorption_of_a_small_sphere_in_water_um2_per_um3": {"400 to 700 nm": 21, "700 to 1350 nm": 7.8}, "mean_interband_ε2_from_800_to_2500_nm": 29}, "ground_state": {"method": "r²SCAN", "program": "our DFT code", "energy_above_hull_meV_per_atom": 0, "magnetic_order_without_4f_moments": "none"}, "notes_on_the_results": {"notes": ["The free electrons' plasma energy is 2.59 eV (1.8 along a, 3.2 along b and 2.6 along c). The plasmon is given for light polarised along b, where the crystal conducts best. That polarisation's ε₁ first rises through zero at 1.37 eV, but with an ε₂ of 12 that is too damped to count as a plasmon. The lowest zero that is sharp, or has little loss, is the plasmon at 13.74 eV.", "Up to 8 eV, the mean ε₂ of the transitions between bands has local peaks of 18 at 2.0 eV, 9.3 at 4.0 eV and 9.6 at 5.4 eV. For light polarised along b, the ε₂ of the transitions between bands is already over 1 at 0.3 eV, the lowest energy that is looked at, so no onset is given. A clear window, in which it stays under 1 just above the plasmon, is looked for only where the plasmon lies under 5 eV.", "At 633 nm, by axis, ε is 5.4 + 18i along a, −0.88 + 18i along b and 4.5 + 18i along c. Depending on the polarisation, it reflects 49% along a, 53% along b and 48% along c, a contrast of 5 points.", "Between 0.5 and 5 eV, a small sphere of it in water absorbs with its most prominent peak at 2.94 eV, where its cross-section for each volume is 35 μm² per μm³ and ε is −0.80 + 5.5i for the polarisation that absorbs most. By 5 eV that cross-section has risen further, to 44. The sphere's plasmon needs ε₁ near −3.5 and a small ε₂.", "From 1.93 eV to 2.34 eV, ε₁ is negative for one polarisation and positive for another, and that is the widest of several such stretches. But to count as hyperbolic it has to be larger in size than ε₂ in both, and no such range is 0.05 eV wide. Within that stretch it comes nearest at 2.08 eV, where ε is 4.5 + 19i along a, −2.9 + 15i along b and 3.2 + 18i along c."]}, "run_times": {"this_property": ["Our DFT code, r²SCAN single point with independent-particle optics (12 atoms, 224 k-points, 140 empty bands): 56 min on 4 vCPUs (AMD EPYC)."]}}